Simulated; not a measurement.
{"formula": "K5AgO2S", "space_group": "P4/mmm", "property": "orbital make-up of the electronic states", "method": {"name": "r²SCAN+rVV10, with Löwdin's projections of the states", "program": "our DFT code", "known_error": "In our tests on 61 crystals, our DFT code and VASP agreed within 0.05 eV on a centre and 1 point on a share nine times in ten, but another choice of orbitals often changes a share by 10 to 60% of itself, and typically moves a centre by 0.1 eV, or by 0.3 for an early metal's d and 0.7 for a metal's p."}, "notes": ["Our DFT code projects the states on free atoms' orbitals, made orthogonal by Löwdin's method, and our own script averages over energy, so counts and shares are approximate.", "A shell's centre is the mean energy of the middle 80% of its filled states, over all its element's atoms, and its marks are the means around their 10% and 90% points. Its count includes its share of the bonds, so a formally empty shell has one too.", "What a shell has below the lowest energy that is counted, as in the 2s bands of N, O and F, is left out, so its count can be short.", "Energies are from the valence-band top, and states are counted down to −12 eV, or −17 for K 3p. A shell may have gaps between its marks, so its centre is a mean and needn't be a level. Weight in a distant band can pull a mark far out, and the centre too.", "The shares of the highest filled and the lowest empty state are means over any states that are degenerate with them. Those within 0.3 eV can differ, since a flatter band nearby can outweigh that state.", "The remaining notes are on the crystal's structure and ground state.", "r²SCAN+rVV10 puts Cu's and Ag's filled d levels too high, so such a compound's gap is typically 0.6 to 1.1 eV too narrow, and can close."], "caution": "Some of these results are doubtful; see the notes after them.", "values": {"filled_shells": {"K 3p": {"electrons_per_atom": 5.9, "centre_eV": -13.52, "lower_mark_eV": -14.0, "upper_mark_eV": -13.2}, "Ag 4d": {"electrons_per_atom": 9.6, "centre_eV": -3.46, "lower_mark_eV": -4.3, "upper_mark_eV": -1.6}, "O 2p": {"electrons_per_atom": 5.3, "centre_eV": -1.35, "lower_mark_eV": -3.7, "upper_mark_eV": -0.2}, "S 3p": {"electrons_per_atom": 5.4, "centre_eV": -0.94, "lower_mark_eV": -1.2, "upper_mark_eV": -0.8}}, "shares_within_0.3_eV_of_the_valence_band_top_percent": {"O 2p": 77, "Ag 4d": 18, "S 3p": 1, "the rest": 4}, "shares_within_0.3_eV_of_the_conduction_band_bottom_percent": {"O 2p": 11, "Ag 4d": 4, "S 3p": 2, "the rest": 83}, "shares_of_the_highest_filled_state_percent": {"O 2p": 80, "Ag 4d": 17, "S 3p": 1, "the rest": 3}, "shares_of_the_lowest_empty_state_percent": {"O 2p": 9, "the rest": 91}}, "structure": {"cell": {"a": 5.166, "c": 9.114}, "sites": [["K", "1a", 0, 0, 0], ["K", "4i", 0, 0.5, 0.2394], ["Ag", "1b", 0, 0, 0.5], ["O", "2g", 0, 0, 0.2803], ["S", "1c", 0.5, 0.5, 0]], "relaxed_in": "r²SCAN+rVV10", "starting_structure": "a calculated one from the Open Quantum Materials Database"}, "ground_state": {"method": "r²SCAN+rVV10", "program": "our DFT code", "energy_above_hull_meV_per_atom": 33, "magnetic_order": "none"}, "notes_on_the_results": {"notes": ["The highest energy at which K 3p holds most of the states is −12.96 eV, and the next band begins 2.30 eV above that.", "The rest of the states lies in shells that aren't named, such as most elements' outer s, or in no orbital, as between the atoms. At the conduction-band bottom it is so large that the named shells are a poor description. Most metals' empty p shells aren't projected on, so their neighbours' counts and shares take in part of that weight."]}, "run_times": {"this_property": ["Our DFT code, r²SCAN+rVV10 single point with density of states (9 atoms, 75 k-points, 726-point k-mesh for the density of states): 10 s on 16 vCPUs (AMD EPYC)."]}}